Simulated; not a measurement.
{"formula": "NdPtSn", "space_group": "Pnma", "property": "Mössbauer parameters", "of": {"nucleus": "119Sn"}, "method": {"name": "r²SCAN", "program": "our DFT code", "known_error": "In our tests its isomer shifts missed 27 measured ones by 0.12 mm/s on average, and its splittings were typically a quarter off, and too large for tin(II)."}, "notes": ["The parameters are for atoms at rest. Velocities are for the γ ray of 23.87 keV. The splitting has the sign of eQVzz, for the excited level's tabulated quadrupole moment Q of −132 mb (Stone, IAEA, INDC(NDS)-0833, 2021).", "The isomer shift is against CaSnO₃ or SnO₂, from the density at the nucleus by a straight line that is fitted to the measured shifts of 27 sites. How well it ranks similar crystals hasn't been tested. Any hyperfine field from the 4f moments of Nd is left out.", "Spin–orbit coupling is left out, which can move the gradients at and beside Pt and Sn. In our tests it moved some heavy elements' by next to nothing, and Bi's in Bi₂Se₃ by over half.", "The remaining notes are on the crystal's structure and ground state.", "Nd is calculated as trivalent, with its 4f electrons held in the core, so their moment and levels are left out. Its PAW file is pslibrary's, regenerated with an added f projector that was set by agreement with VASP.", "The ground state's values with spin–orbit coupling are our DFT code's without it, plus the changes that VASP finds in r²SCAN, since our DFT code can't add it with our PAW files that hold 4f electrons in the core."], "structure": {"cell": {"a": 7.465, "b": 4.626, "c": 8.06}, "sites": [["Nd", "4c", 0.0128, 0.25, 0.1956], ["Pt", "4c", 0.291, 0.25, 0.9095], ["Sn", "4c", 0.1767, 0.25, 0.5843]], "relaxed_in": "r²SCAN", "starting_structure": "a calculated one from the Materials Project"}, "values": {"sites": {"Sn": {"isomer_shift_mm_per_s": 1.67, "quadrupole_splitting_mm_per_s": -0.71, "Vzz_1e21_V_per_m2": 8.59, "asymmetry": 0.12, "Vzz_axis": "at 85° to its shortest bond (to Pt)"}}}, "ground_state": {"method": "r²SCAN", "program": "our DFT code", "energy_above_hull_meV_per_atom": 0, "magnetic_order_without_4f_moments": "none"}, "notes_on_the_results": {"notes": ["By Löwdin's projections, Sn's valence shell holds 1.38 s and 3.03 p electrons, of which the p orbital along the axis of Vzz holds 0.97 electrons, and the two across it 1.03 each on average. These counts move charge from anions to cations, so they compare only between sites with like neighbours, and to about 0.03 electron. In our tests an imbalance of under 0.2 electron followed the gradient poorly. In a few test crystals an s electron was worth about +3.6 mm/s of shift, and a p electron −0.4."]}, "run_times": {"this_property": ["Our DFT code, r²SCAN single point with electric field gradients, 2 runs (12 atoms): 13 s (320 k-points) and 24 s (672 k-points) on 16 vCPUs (AMD EPYC).", "Our DFT code, r²SCAN single point (12 atoms, 320 k-points): 18 s on 16 vCPUs (AMD EPYC).", "Together these used 15 vCPU-minutes."]}}